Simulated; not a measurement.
{"formula": "K2Ba(SO4)2", "space_group": "R-3m", "property": "effective masses", "method": {"name": "r²SCAN without spin–orbit coupling or phonons, as the bare bands' conductivity masses, averaged over each edge's carriers at 300 K", "program": "The DFT code and BoltzTraP2 26.3.1", "known_error": "We have no test on bands as narrow as its holes', whose masses depend strongly on the functional, and whose real carriers often hop as small polarons, while in our tests the electrons' masses of 12 semiconductors were 8% off HSE06's."}, "notes": ["A carrier's mass is the harmonic mean over directions.", "The distance to the next band is the least at one k-point, among the states within 0.1 eV of the edge.", "The remaining notes are on the crystal's structure and ground state.", "The gap in r²SCAN is typically 20 to 30% too narrow, by our tests."], "structure": {"cell": {"a": 5.531, "c": 21.504}, "sites": [["K", "6c", 0, 0, 0.202], ["Ba", "3a", 0, 0, 0], ["S", "6c", 0, 0, 0.4071], ["O", "6c", 0, 0, 0.3381], ["O", "18h", 0.1461, 0.8539, 0.5698]], "relaxed_in": "r²SCAN", "starting_structure": "a calculated one, made by putting other elements into a structure from the Materials Project or the Crystallography Open Database and relaxing it with the learned potential PET-OMat"}, "values": {"electron_mass_mₑ": 0.52, "electron_masses_by_direction_mₑ": {"in the ab plane": 0.51, "along c": 0.54}, "electron_density_of_states_mass_mₑ": 0.51, "effective_density_of_conduction_states_at_300_K_per_cm3": 9.2e+18, "conduction_bottom_at": "Γ", "distance_to_the_next_conduction_band_eV": 0.62, "hole_mass_mₑ": 10, "hole_masses_by_direction_mₑ": {"in the ab plane": 8.0, "along c": 21}, "hole_density_of_states_mass_mₑ": 15, "effective_density_of_valence_states_at_300_K_per_cm3": 1.5e+21, "valence_top_at": "Γ", "distance_to_the_next_valence_band_eV": 0.0}, "ground_state": {"method": "r²SCAN", "program": "dft", "energy_above_hull_meV_per_atom": 0, "magnetic_order": "none"}, "run_times": {"this_property": ["r²SCAN single point with band energies (13 atoms, 4×4×4 k-mesh, bands at 40 k-points): 7 s on 4 vCPUs (AMD EPYC).", "r²SCAN single point with band energies, 4 runs (13 atoms, 4×4×4 k-mesh): from 6 s (bands at 217 k-points) to 10 s (bands at 320 k-points) on 16 vCPUs (AMD EPYC), summing to 32 s.", "BoltzTraP2, band interpolation and Boltzmann transport (13 atoms, 7 bands, 317 irreducible k-points): 5 s on 4 vCPUs (Intel Xeon).", "Together these used 9.3 vCPU-minutes."]}}